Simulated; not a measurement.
{"formula": "BiTeSe", "space_group": "C2/m", "property": "Seebeck coefficient against doping and temperature", "of": {"carriers": "electrons"}, "method": {"name": "Boltzmann equation at a constant relaxation time, on r²SCAN's bands with spin–orbit coupling and without rVV10", "program": "The DFT code and BoltzTraP2 26.3.1", "known_error": "In our tests on 18 doped crystals with gaps under 1 eV in r²SCAN, it missed 76 measured coefficients by 24 μV/K in the median, and nine in ten by under 100."}, "notes": ["BoltzTraP2 interpolated the bands from 658 k-points that symmetry leaves distinct, and misses further points near the edges by about 5 meV.", "Each mass is that of one parabolic band with as many electrons and the same conductivity or Seebeck coefficient. Those are of the electrons alone, and count the undoped crystal's own among them.", "The values without an axis are for grains of all orientations side by side. In so low a symmetry the axes are the conductivity's principal ones, which are found anew at each doping and temperature.", "While one sign of carrier conducts, the coefficient depends on how the relaxation time changes with energy, and not on its length. The second set of values has scattering in proportion to the density of states, which in doped crystals missed measurements by more, nearly always falling short, and sometimes had the wrong sign.", "The highest power factor is sought among the dopings of 10¹⁷ to 10²¹ per cm³ that give the coefficient the carriers' own sign, and leave the Fermi level within 0.5 eV of the gap.", "Doping only moves the Fermi level in the static crystal's bands, which is crude at 10²¹ per cm³. Phonon drag and polarons are left out, and whether the crystal can be so doped or so heated isn't calculated.", "The remaining notes are on the crystal's structure and ground state.", "The ground state's two gaps alone don't show whether spin–orbit coupling has inverted the bands.", "Without spin–orbit coupling, the gap in r²SCAN+rVV10 of a compound of Pb, Bi or Po can be far wider than the real one, as it is in PbTe and Bi₂Te₃.", "With spin–orbit coupling a gap in r²SCAN+rVV10 is usually too narrow, unless the bands are inverted, so it needn't be nearer the real one than the gap without."], "caution": "Some of these results are doubtful; see the notes after them.", "values": {"net_doping_per_cm3": [1e+18, 1e+19, 1e+20, 1e+21], "seebeck_coefficient_microvolt_per_K": {"300 K": [-444, -275, -148, -46], "600 K": [-3, -238, -230, -88], "900 K": [-9, -53, -230, -122]}, "seebeck_coefficient_with_scattering_by_density_of_states_microvolt_per_K": {"300 K": [-317, -151, -46, -19], "600 K": [35, -122, -121, -53], "900 K": [13, -12, -130, -82]}, "seebeck_coefficient_by_axis_microvolt_per_K": {"best conducting": {"300 K": [-410, -327, -184, -48], "600 K": [-81, -298, -254, -93], "900 K": [-120, -159, -266, -128]}, "second": {"300 K": [-489, -232, -91, -36], "600 K": [69, -162, -174, -69], "900 K": [118, 79, -149, -99]}, "third": {"300 K": [-409, -238, -98, -42], "600 K": [178, -87, -183, -73], "900 K": [218, 184, -102, -97]}}, "conductivity_over_relaxation_time_1e18_per_ohm_m_s": {"300 K": [0.096, 0.9, 7.7, 54], "600 K": [0.8, 1.1, 6.8, 53], "900 K": [3.7, 3.7, 7.0, 51]}, "conductivity_over_relaxation_time_by_axis_1e18_per_ohm_m_s": {"best conducting": {"300 K": [0.13, 1.2, 14, 130], "600 K": [1.4, 1.9, 14, 130], "900 K": [6.5, 6.8, 15, 120]}, "second": {"300 K": [0.12, 1.2, 7.0, 25], "600 K": [0.74, 0.92, 4.9, 24], "900 K": [3.2, 3.1, 4.4, 23]}, "third": {"300 K": [0.037, 0.33, 1.9, 8.7], "600 K": [0.29, 0.31, 1.5, 8.2], "900 K": [1.4, 1.3, 1.5, 7.6]}}, "undoped_seebeck_coefficient_microvolt_per_K": {"300 K": 96, "600 K": 34, "900 K": -4}, "undoped_seebeck_coefficient_with_scattering_by_density_of_states_microvolt_per_K": {"300 K": 144, "600 K": 57, "900 K": 16}, "undoped_seebeck_coefficient_by_axis_microvolt_per_K": {"best conducting": {"300 K": 171, "600 K": -43, "900 K": -116}, "second": {"300 K": -7, "600 K": 103, "900 K": 122}, "third": {"300 K": 92, "600 K": 209, "900 K": 222}}, "undoped_conductivity_over_relaxation_time_1e18_per_ohm_m_s": {"300 K": 0.019, "600 K": 0.8, "900 K": 3.7}, "undoped_conductivity_over_relaxation_time_by_axis_1e18_per_ohm_m_s": {"best conducting": {"300 K": 0.03, "600 K": 1.4, "900 K": 6.4}, "second": {"300 K": 0.021, "600 K": 0.75, "900 K": 3.2}, "third": {"300 K": 0.0075, "600 K": 0.3, "900 K": 1.4}}, "undoped_carriers_of_each_sign_per_cm3": {"300 K": 8.6e+16, "600 K": 5e+18, "900 K": 2.9e+19}, "fermi_level_above_the_conduction_band_bottom_eV": {"300 K": [-0.06, 0.0, 0.09, 0.26], "600 K": [-0.12, -0.08, 0.04, 0.25], "900 K": [-0.12, -0.11, -0.01, 0.23]}, "conductivity_mass_in_electron_masses": {"300 K": [0.3, 0.31, 0.37, 0.52], "600 K": [0.39, 0.39, 0.41, 0.53], "900 K": [0.45, 0.45, 0.47, 0.55]}, "seebeck_mass_in_electron_masses": {"300 K": [0.76, 0.83, 1.3, 1.5], "600 K": [1.2, 1.3, 1.4, 1.6], "900 K": [1.4, 1.4, 1.4, 1.5]}, "highest_power_factor_over_relaxation_time_1e10_W_per_m_K2_s": {"300 K": 19, "600 K": 46, "900 K": 77}, "doping_at_that_power_factor_per_cm3": {"300 K": 2e+20, "600 K": 4e+20, "900 K": 7e+20}, "seebeck_coefficient_at_that_power_factor_microvolt_per_K": {"300 K": -116, "600 K": -143, "900 K": -143}, "gap_of_these_bands_eV": 0.24}, "structure": {"cell": {"a": 15.95, "b": 4.333, "c": 5.95, "beta": 106.44}, "sites": [["Bi", "4i", 0.1621, 0, 0.2492], ["Te", "4i", 0.4809, 0, 0.7525], ["Se", "4i", 0.2086, 0, 0.7227]], "relaxed_in": "r²SCAN+rVV10", "starting_structure": "a calculated one from the Alexandria database"}, "ground_state": {"method": "r²SCAN+rVV10", "program": "dft", "energy_above_hull_meV_per_atom": 52, "magnetic_order": "none"}, "notes_on_the_results": {"notes": ["The undoped crystal's own electrons and holes change the coefficient by 10 μV/K or more up to 10¹⁸ per cm³ at 300 K, up to 10¹⁹ at 600 K and up to 10²⁰ at 900 K, and the second set's often at heavier doping and lower temperature too. Those values hang on the gap, and on giving electrons and holes the same relaxation time. r²SCAN usually makes a gap too narrow. HSE06 gives these bands a gap of 0.33 eV.", "The bands have a gap of 0.24 eV, against a gap of 0.39 eV without spin–orbit coupling.", "Within 0.3 eV of their bottom, the conduction bands have minima at a point near k = (0.69, 0, −0.39) (2 valleys), at the zone-boundary point k = (1, 0, −0.5) (one valley, 0.03 eV higher) and at the zone-boundary point k = (1, 0, −0.5) (one valley, 0.20 eV higher). Here k is in the reciprocal axes of the conventional cell. Valleys with a barrier of under 15 meV between them count as one.", "The undoped values hang on the gap, and the coefficient above all on the assumption that electrons and holes have the same relaxation time. At 900 K the two sets disagree even in its sign, so the bands alone don't settle it. At 300 K they hold only for a perfect crystal, since a real one's defects can outnumber so few carriers."]}, "run_times": {"this_property": ["r²SCAN single point, 2 runs (6 atoms): 4 s (48 k-points) and 12 s (200 k-points) on 4 vCPUs (AMD EPYC).", "r²SCAN single point with band energies (6 atoms, 120 k-points, bands at 184 k-points): 9 s on 16 vCPUs (AMD EPYC).", "r²SCAN single point with band energies, 4 runs (6 atoms, 120 k-points): from 11 s (bands at 30 k-points) to 15 s (bands at 71 k-points) on 4 vCPUs (AMD EPYC), summing to 52 s.", "r²SCAN+SOC single point with band energies, 4 runs (6 atoms, 120 k-points): from 15 s (bands at 58 k-points) to 56 s (bands at 274 k-points) on 16 vCPUs (AMD EPYC), summing to 2.2 min.", "BoltzTraP2, band interpolation and Boltzmann transport (6 atoms, 6 bands, 658 irreducible k-points): 37 s on 4 vCPUs (AMD EPYC).", "BoltzTraP2, band interpolation and search for valleys (6 atoms, 6 bands, 658 irreducible k-points): 31 s on 4 vCPUs (AMD EPYC).", "Together these used 47 vCPU-minutes."]}}